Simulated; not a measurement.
{"formula": "GaCrWO6", "space_group": "P4_2nm", "property": "band gap", "method": {"name": "HSE06, without phonons or spin–orbit coupling, but for the values that name the coupling", "program": "dft", "known_error": "In our tests on 44 magnetic insulators of 3d metals, HSE06 missed the measured gap, mostly an edge of absorption, by 0.7 eV on average, and was usually too wide."}, "notes": ["Whether the gap is direct is judged in the zone of the magnetic cell, which is twice as large as the crystal's primitive cell and folds its bands.", "Excitations within a partly filled d shell can absorb light far below this gap.", "That is with the moments along c, and is only an estimate, since a magnet's band edges may be other states in the two methods.", "The remaining notes are on the crystal's structure and ground state.", "r²SCAN+U can choose the wrong magnetic order, or give one to a crystal that really has none."], "values": {"band_gap_eV": 3.04, "gap_type": "direct", "least_direct_gap_eV": 3.04, "band_gap_with_spin_orbit_eV": 2.99, "sizes_of_the_largest_moments_within_atomic_spheres_μB": {"Cr": 2.44}}, "structure": {"cell": {"a": 4.581, "c": 8.903}, "sites": [["Ga", "2a", 0, 0, 0], ["Cr", "2a", 0, 0, 0.3296], ["W", "2a", 0, 0, 0.6637], ["O", "4c", 0.1945, 0.1945, 0.8259], ["O", "4c", 0.1959, 0.1959, 0.5044], ["O", "4c", 0.2007, 0.2007, 0.1639]], "relaxed_in": "r²SCAN+U (U = 1 eV on Cr and 3 eV on W)", "starting_structure": "a calculated one from the Alexandria database"}, "ground_state": {"method": "r²SCAN+U", "program": "dft", "energy_above_hull_meV_per_atom": 17, "band_gap_eV": 2.07, "band_gap_with_spin_orbit_eV": 2.02, "magnetic_order": "antiferromagnetic"}, "notes_on_the_results": {"notes": ["The gap with spin–orbit coupling is HSE06's, less the 0.05 eV that the coupling takes from the gap in r²SCAN+U on this structure."]}, "run_times": {"this_property": ["HSE06 single point with band energies (36 atoms, 32 k-points, bands at 3 k-points, spin-polarised): 1.8 min on 32 vCPUs (AMD EPYC)."]}}